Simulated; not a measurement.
{"formula": "TlNbV2O8", "space_group": "Pnma", "property": "Bader charges", "method": {"name": "r²SCAN, with Bader's analysis of the density", "program": "our DFT code", "known_error": "In our tests on over 100 crystals, our DFT code's and VASP's mean charges of an element differed by 0.01 e in the median, and by about 0.3 e at most, in perchlorates, where our DFT code's match a calculation with all the electrons."}, "notes": ["Sites are numbered by element in the order of the structure's list, and are given only where an element's atoms differ by 0.05 e or more.", "A Bader charge is not an oxidation state: in a salt it's usually smaller, and in an alloy it also counts how the atoms share the space.", "Our own script averages the atoms' charges, and gives any maximum of the density on a bond between two like atoms of a non-metal or metalloid to those atoms.", "The values leave out spin–orbit coupling.", "The remaining notes are on the crystal's structure and ground state.", "In our tests on thirteen oxides of pentavalent V, the gap in r²SCAN was from 13% narrower than the measured one to 30% wider, and more often wider."], "structure": {"cell": {"a": 14.989, "b": 5.604, "c": 8.98}, "sites": [["Tl", "4c", 0.0971, 0.25, 0.0611], ["Nb", "4c", 0.1593, 0.25, 0.5038], ["V", "4c", 0.339, 0.25, 0.2537], ["V", "4c", 0.4386, 0.25, 0.8153], ["O", "4c", 0.0356, 0.25, 0.5822], ["O", "4c", 0.2805, 0.25, 0.4227], ["O", "4c", 0.445, 0.25, 0.2865], ["O", "4c", 0.4597, 0.25, 0.6367], ["O", "8d", 0.1237, 0.0043, 0.357], ["O", "8d", 0.1893, 0.0013, 0.6505]], "relaxed_in": "r²SCAN", "starting_structure": "a calculated one from the Materials Project"}, "values": {"mean_charges_e": {"Tl": 0.87, "Nb": 2.96, "V": 2.28, "O": -1.05}, "charges_of_unlike_sites_e": {"O1": -1.07, "O2": -1.1, "O3": -0.89, "O4": -0.94, "O5": -1.1, "O6": -1.09}, "mean_basin_volumes_Å3": {"Tl": 30.8, "Nb": 8.9, "V": 7.7, "O": 16.5}}, "ground_state": {"method": "r²SCAN", "program": "our DFT code", "energy_above_hull_meV_per_atom": 0, "magnetic_order": "none"}, "run_times": {"this_property": ["Our DFT code, r²SCAN single point with Bader charges (48 atoms, 60 k-points): 43 s on 16 vCPUs (AMD EPYC)."]}}